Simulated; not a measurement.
{"formula": "Cs2Mg2InCl7", "space_group": "I4/mmm", "property": "band gap", "method": {"name": "HSE06, without phonons or spin–orbit coupling, but for the values that name the coupling", "program": "dft"}, "notes": ["Coordinates of k are in the reciprocal axes of the conventional cell."], "structure": {"cell": {"a": 5.008, "c": 26.592}, "sites": [["Cs", "4e", 0, 0, 0.1826], ["Mg", "4e", 0, 0, 0.4064], ["In", "2a", 0, 0, 0], ["Cl", "2b", 0, 0, 0.5], ["Cl", "4e", 0, 0, 0.3131], ["Cl", "8g", 0, 0.5, 0.0903]], "relaxed_in": "r²SCAN+rVV10", "starting_structure": "a calculated one from the Alexandria database"}, "values": {"band_gap_eV": 5.08, "gap_type": "indirect", "valence_top_at": "zone-boundary point k = (0.5, 0, 0.5)", "conduction_bottom_at": "zone-boundary point k = (0, 0, 1)", "least_direct_gap_eV": 5.23, "least_direct_gap_at": "zone-boundary point k = (0.5, 0, 0.5)", "band_gap_with_spin_orbit_eV": 5.05}, "ground_state": {"method": "r²SCAN+rVV10", "program": "dft", "energy_above_hull_meV_per_atom": 42, "band_gap_eV": 4.51, "magnetic_order": "none"}, "notes_on_the_results": {"notes": ["The gap with spin–orbit coupling is HSE06's, less the 0.03 eV that the coupling takes from the gap in r²SCAN on this structure."], "on_the_method": {"known_error": "In our tests on ten ionic halides to which it gave 4 to 6 eV, HSE06 was 1.1 to 2.6 eV narrower than the measured band gap."}}, "run_times": {"this_property": ["HSE06 single point with band energies (12 atoms, 25 k-points, bands at 3 k-points): 16 s on 16 vCPUs (Intel Xeon).", "r²SCAN single point, 2 runs (12 atoms): 8 s (25 k-points) and 14 s (128 k-points) on 4 vCPUs (Intel Xeon).", "r²SCAN single point with band energies, 2 runs (12 atoms, 25 k-points): 12 s (bands at 17 k-points) and 15 s (bands at 31 k-points) on 4 vCPUs (Intel Xeon).", "r²SCAN+SOC single point with band energies (12 atoms, 25 k-points, with a search for the band edges over many further k-points): 13 s on 16 vCPUs (Intel Xeon).", "Together these used 11 vCPU-minutes.", "Of these, the runs added for a study of the band edges with spin–orbit coupling (methods run: r²SCAN, r²SCAN+SOC) used 6.7 vCPU-minutes.", "A calculation may also rest on runs that weren't added for it."]}}